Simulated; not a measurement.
{"formula": "Fe2AsP", "space_group": "Pmc2_1", "property": "magnetic moments under pressure", "method": {"name": "r²SCAN, from cells of slightly less and more volume with the shape and atoms relaxed, at 0 K", "program": "dft", "known_error": "In our tests of r²SCAN on three strongly magnetic metals, the net moment's fall with pressure was within 12% of the measured one in two of them, but three times too small in YFe₂, and in 29 crystals whose d ln m/d ln V was 1 or more, another meta-GGA found no magnetic order in half, and typically differed by a factor of two in the rest."}, "notes": ["The remaining notes are on the crystal's structure and ground state.", "r²SCAN puts the magnetic metals Cr, Fe and Co too low in energy beside many of their compounds, so one that has been made can seem unstable, most of all where that element is among its competing phases.", "r²SCAN can give a metal moments that are too large, or that the real one lacks, and can choose the wrong order."], "structure": {"cell": {"a": 3.192, "b": 5.926, "c": 5.351}, "sites": [["Fe", "2a", 0, 0.0419, 0.0002], ["Fe", "2b", 0.5, 0.4442, 0], ["As", "2a", 0, 0.3214, 0.6936], ["P", "2b", 0.5, 0.1747, 0.2921]], "relaxed_in": "r²SCAN", "starting_structure": "a calculated one from the Materials Project"}, "values": {"log_moment_slope_with_log_volume": 3.01, "hydrostatic_bulk_modulus_GPa": 118}, "ground_state": {"method": "r²SCAN", "program": "dft", "energy_above_hull_meV_per_atom": 50, "magnetic_order": "antiferromagnetic"}, "notes_on_the_results": {"notes": ["With 2% less and more volume (steps of 0.02 in ln V), and the shape and atoms relaxed, in the same magnetic order, the pressure changes by +2.51 and −2.20 GPa, which is a bulk modulus of 118 GPa. Each 1% of volume changes a by 0.43%, b by 0.28% and c by 0.29%.", "The integral of the spin density's size, which is 0.92 μB per atom, changes by −5.99% when squeezed and by +6.03% when stretched, so d ln m/d ln V is 3.01."]}, "run_times": {"this_property": ["r²SCAN relaxation in a fixed cell, 6 runs (8 atoms, 896 k-points, spin-polarised): from 35 s (2 steps) to 76 s (5 steps) on 16 vCPUs (AMD EPYC), summing to 5.0 min."]}}